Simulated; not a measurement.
{"formula": "NaInSe2", "space_group": "R-3m", "property": "an insulator's optical gap, which is its quasiparticle gap less the exciton's binding", "method": {"name": "G₀W₀ with the Wannier–Mott model, starting from the crystal as relaxed in r²SCAN", "program": "dft", "as_run": ["Optical gap by G₀W₀, with the Wannier–Mott model in place of the Bethe–Salpeter equation, in the DFT code, from r²SCAN's states on its structure from r²SCAN. Spin–orbit coupling, phonons and the ions' screening are left out."], "by_quantity": ["optical gap: G₀W₀ and the Wannier–Mott model, for the lowest exciton, which may be dark or indirect; estimated for the indirect exciton, with the direct one at 2.36 eV, and with the binding by the Wannier–Mott model"], "in_general": "The lowest singlet exciton's binding energy is taken off G₀W₀'s gap from r²SCAN, which copper can make 1 eV too low. Spin–orbit coupling, phonons and the ions' screening are left out. The result missed 45 measured optical gaps above 3 eV by 0.4 eV on average, against HSE06's 0.8. It was 0.3 eV too high in d⁰ and f⁰ oxides under 5 eV, probably partly because our basis is incomplete, and averaged 0.3 too low above 5 eV. The DFT code calculates the quasiparticle levels and solves the equation. Our own scripts extrapolate both in k-points and basis, subtract the binding from the gap, and solve the Wannier–Mott model for an exciton that is too wide.", "caveats": ["No parameter was fitted to measurement, but r²SCAN is G₀W₀'s usual start here because it came nearest to measured gaps in tests, which may have included this crystal."]}, "notes": ["Optical gap by G₀W₀, with the Wannier–Mott model in place of the Bethe–Salpeter equation, in the DFT code, from r²SCAN's states on its structure from r²SCAN. Spin–orbit coupling, phonons and the ions' screening are left out."], "caution": "Some of these results are doubtful; see the notes after them.", "values": {"optical_gap_by_G₀W₀_and_the_Wannier–Mott_model_in_eV": "2.18 (estimated for the indirect exciton, with the direct one at 2.36 eV, and with the binding by the Wannier–Mott model)", "energy_of_the_lowest_direct_exciton_by_G₀W₀_and_the_Wannier–Mott_model_in_eV": 2.36, "excess_of_the_least_direct_gap_over_the_band_gap_by_G₀W₀_before_the_exciton_in_eV": 0.18, "binding_energy_of_the_exciton_that_the_optical_gap_counts_in_eV": "0.1 (by the Wannier–Mott model)", "band_gap_by_G₀W₀_before_the_exciton_in_eV": 2.28, "is_found_to_have_a_dark_or_weak_lowest_exciton_with_no_bright_line_within_0.4_eV_(counted_as_no_if_its_brightness_isn't_calculated)": false}, "structure": {"cell": {"a": 3.997, "c": 20.88}, "sites": [["Na", "3a", 0, 0, 0], ["In", "3b", 0, 0, 0.5], ["Se", "6c", 0, 0, 0.2406]], "relaxed_in": "r²SCAN", "starting_structure": "a measured one from the Crystallography Open Database"}, "notes_on_the_results": {"notes": ["Band gap by G₀W₀: 2.28 eV, indirect, from a point near k = (0, 0.13, 1.04) to the zone-boundary point k = (0, 0.5, 1). The least direct gap is 2.46 eV, at Γ. Here k is in the reciprocal axes of the conventional cell.", "The exciton is too wide for the equation's k-meshes, so its binding there isn't settled. The Wannier–Mott model stands in, with r²SCAN's masses and an electronic permittivity of 6.47 by perturbation theory. It gives a binding energy of 0.10 eV. The model is solved variationally, with a hydrogen-like orbit that has its own radius along each axis, since a mean over directions would bind this exciton too weakly. The exciton's brightness isn't calculated.", "Optical gap: 2.18 eV, with a numerical error of about 0.08 eV. That is an estimate of the indirect exciton's energy. Only the direct exciton is calculated, which lies at 2.36 eV, and the indirect one is taken to be bound as strongly. Light makes an indirect exciton only with a phonon, so absorption begins weakly.", "Spin–orbit coupling narrows r²SCAN's gap by 0.04 eV, which isn't included."], "on_the_method": {"caveats": ["The exciton is too wide for the equation's k-meshes, so its binding there isn't settled. The Wannier–Mott model stands in, with r²SCAN's masses and an electronic permittivity of 6.47 by perturbation theory. It gives a binding energy of 0.10 eV.", "Optical gap: 2.18 eV, with a numerical error of about 0.08 eV. That is an estimate of the indirect exciton's energy."], "uncertainty_of_the_calculation": {"optical gap": "0.08 eV"}}}, "run_times": {"this_calculation": ["G₀W₀@r²SCAN quasiparticle energies with their ground state, 6 runs (4 atoms): from 6 s (4 k-points, 246 bands, 100 eV screening cutoff) to 5.2 min (4 k-points, 1,780 bands, 400 eV screening cutoff) on 4 vCPUs (Intel Xeon), summing to 12 min.", "r²SCAN single point with band energies, 5 runs (4 atoms): from 3 s (108 k-points, bands at 1 k-point) to 7 s (400 k-points, bands at 53 k-points) on 4 vCPUs (Intel Xeon), summing to 25 s.", "r²SCAN DFPT permittivity and Born charges with their ground state (4 atoms, 256 k-points, 864-point k-mesh for the field's response in a reduced basis, 2,592-point k-mesh for the sum of the electric susceptibility): 4.2 min on 4 vCPUs (Intel Xeon).", "BSE@r²SCAN singlet and triplet excitons with their ground state and RPA screening, 4 runs (4 atoms, 5 valence and 1 conduction band, 77 empty bands in the screening, 50 eV screening cutoff): from 5 s (64 k-points) to 1.9 min (500 k-points) on 16 vCPUs (AMD EPYC), summing to 3.0 min.", "r²SCAN+SOC single point with band energies (4 atoms, 108 k-points, with a search for the band edges over many further k-points): 21 s on 16 vCPUs (Intel Xeon).", "Together these used 2.0 vCPU-hours."]}}